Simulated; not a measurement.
{"film": "amorphous In–Ga–Zn oxide (In:Ga:Zn = 1:4:1)", "defect": "one added H", "method": "Plane-wave PAW DFT in VASP 6.6.1, with the potentials In_d, Ga_d_GW, Zn, O and H, at 450 eV, in a periodic amorphous cell of about 72 metal atoms, made self-consistent at the one k-point (¼, ¼, ¼). Each run begins with a rough one in PBEsol, which in a charged cell gives a BRMIX warning, as it starts from neutral atoms. Every run is a single point at a structure that r²SCAN relaxed in our DFT code, in a cell that a learned potential had quenched. A defect's structure is a minimum from a search about one site. It needn't be the lowest there, nor its charge the stable one. The cell has one defect for about 100 O, and a uniform background cancels any charge. Its O are matched to the perfect film's by the least movement, which also names any vacant site, and a distance from the defect is from the nearest of that site and its H. r²SCAN and LAK are meta-GGAs, and HSE06 is a screened hybrid. A quadrupole coupling, as NMR sees it, is C_Q = eQV_zz/h, where V_zz is the largest principal value in size of the electric field gradient at the nucleus, with the atoms at rest and no spin. η is that tensor's asymmetry, from 0 to 1, and near 1 the sign of C_Q means little. Q is 2.85783 for ²H, −25.58 for ¹⁷O, 772 for ¹¹⁵In, 107 for ⁷¹Ga and 122 for ⁶⁷Zn, in mb (Pyykkö, Mol. Phys. 116, 1328, 2018), the last good to 8%. The cores are frozen, so their polarisation is left out. The atoms described are any H, any hydroxyl's O, the nearest metal to any H on metal and, where electrons are trapped, the nearby metal or pair of metals whose spheres gain most s electrons in r²SCAN. Beside an H, those must also match the metals that hold the electrons in our DFT code. If that leaves no O or no metal, the most changed one is added, which is that within 4 Å whose 1s level the defect moves most, up or down. In, Ga and Zn count as bonded to O within 2.65, 2.35 and 2.5 Å, and to H within 2.45, 2.2 and 2.25, and H to O within 1.3.", "film's_making": "The film is modelled by 8 cubic, periodic and stoichiometric cells of 174 atoms, with no surface and no hydrogen of their own. A learned potential cooled each from a melt, at 10 K/ps from 1,900 to 700 K, at no pressure. r²SCAN relaxed the cells to zero pressure, though a cube keeps a shear stress of about 1 GPa, and aged them: it put a vacancy (neutral, and +2) or a proton at each O, or a hydride beside each metal atom, relaxed, undid that and relaxed again, and kept any form that was over 0.04 eV lower with no O–O or metal–metal bond. A wider search can still find lower ones. A sputtered or ALD film isn't made so, and its structure may differ.", "known_errors": "Against PySCF's r²SCAN with all electrons in 11 small molecules, the gradients at In, Ga and Zn were on average 10 to 12% too small with the usual potentials, and 2 to 4% with semicore ones, which free the next s and p shells. With either they were about 4% too small at O, and 3% too large at H. In four cells of amorphous InGaZnO₄, semicore potentials raised In's by 10%, Ga's by 9% and Zn's by 4%. No value here is corrected for that. In five defects' cells with the usual potentials, a cutoff of 600 eV or four k-points moved an element's in r²SCAN by under 1% on average. No larger cell was tried, and no second code has repeated a film.", "lab_check": "Against seven measured couplings of Zn, Ga and O in crystalline oxides and hydroxides, r²SCAN's median miss was 20%, which misses our bar of 15%, LAK's 20% and HSE06's 18%. r²SCAN's were 20 to 26% too small at three Ga, 43% at the one Zn, and up to 17% too large at three O. With semicore potentials, which we tried afterwards, its median miss was 18%. We found none at In or H, or in a film.", "series": "Quadrupole couplings: added H atoms in amorphous In–Ga–Zn oxide (In:Ga:Zn = 1:4:1)", "cell": {"name": "cell 3, site 107", "atoms_with_no_defect": "In12 Ga48 Zn12 O102", "side_Å": 12.95, "film's_density_g/cm³": 5.53}, "charge": "−1", "hydrogen_is": "a hydroxyl", "atoms_within_4_Å_of_the_defect_or_described_below,_by_their_numbers_in_this_cell,_xyz_in_Å": "H 174: 0.00 0.00 0.00; O 109: -0.94 -0.21 0.02; O 107: -0.10 2.17 0.86; O 172: 0.54 1.03 -2.06; Ga 45: 2.28 -0.69 0.18; Zn 60: -1.08 -2.12 0.39; Ga 40: -1.89 1.61 0.54; Ga 23: 1.07 2.20 -0.71; O 113: 2.35 1.21 0.25; In 8: -1.46 0.34 -2.38; In 7: 0.98 -2.04 -1.85; O 133: -1.15 -1.70 -2.37; O 103: 0.10 0.19 3.16; O 89: -2.63 1.55 -1.15; O 130: -2.52 0.65 1.97; Ga 55: 0.42 1.94 2.64; O 99: 2.45 -1.12 2.05; O 165: -1.20 -2.21 2.34; Ga 37: -1.59 -0.56 3.03; O 87: 0.08 -3.51 -0.33; O 114: -2.91 -2.35 -0.23", "about_this_form": ["Its H is bonded as at charge +1, and metals nearby trap the two further electrons. Except in Ga-rich films with no In, such forms nearly always lie over their site's form at +1 in HSE06, even with the Fermi level at the conduction edge."], "nuclei": [{"nucleus": "²H of atom 174", "is": "a hydroxyl's H", "neighbours_(and_how_many_O_each_metal_has)": "nearest O at 0.961 and 2.34 Å; its O has Zn at 1.96 Å (4 O), Ga at 2.12 Å (5 O), In at 2.52 Å (6 O)", "C_Q_MHz": {"r²SCAN": 0.314, "LAK": 0.314, "HSE06": 0.317}, "η": {"r²SCAN": 0.07, "LAK": 0.07, "HSE06": 0.07}}, {"nucleus": "¹⁷O of atom 109", "is": "a hydroxyl's O", "neighbours_(and_how_many_O_each_metal_has)": "Zn at 1.96 Å (4 O), Ga at 2.12 Å (5 O), In at 2.52 Å (6 O); H at 0.961 Å", "from_the_defect_Å": 0.96, "in_the_perfect_film": "Ga at 1.80 Å (4 O), Zn at 1.97 Å (4 O), In at 2.12 Å (6 O)", "moved_from_there_Å": 2.01, "in_the_perfect_film_in_r²SCAN": {"C_Q_MHz": 5.46, "η": 0.42}, "C_Q_MHz": {"r²SCAN": -6.53, "LAK": -6.89, "HSE06": -6.53}, "η": {"r²SCAN": 0.84, "LAK": 0.75, "HSE06": 0.85}}, {"nucleus": "⁷¹Ga of atom 45", "is": "a metal with a share of the trapped electrons", "neighbours": "O at 1.89, 1.90 and 1.93 Å; nearest metal In at 2.76 Å", "from_the_defect_Å": 2.39, "in_the_perfect_film": "O at 1.80, 1.84, 1.84 and 1.85 Å; nearest metal Ga at 3.15 Å", "moved_from_there_Å": 0.42, "s_electrons_gained_in_r²SCAN": 0.12, "in_the_perfect_film_in_r²SCAN": {"C_Q_MHz": -9.8, "η": 0.88}, "C_Q_MHz": {"r²SCAN": -18.8, "LAK": -20.6, "HSE06": -19.5}, "η": {"r²SCAN": 0.44, "LAK": 0.4, "HSE06": 0.43}}, {"nucleus": "¹¹⁵In of atom 7", "is": "a metal with a share of the trapped electrons", "neighbours": "O at 2.20, 2.22, 2.26, 2.30 and 2.43 Å; nearest metal Ga at 2.76 Å", "from_the_defect_Å": 2.92, "in_the_perfect_film": "O at 2.12, 2.15, 2.16, 2.18, 2.22 and 2.42 Å; nearest metal Zn at 2.97 Å", "moved_from_there_Å": 0.24, "s_electrons_gained_in_r²SCAN": 0.09, "in_the_perfect_film_in_r²SCAN": {"C_Q_MHz": -105, "η": 0.66}, "C_Q_MHz": {"r²SCAN": -238, "LAK": -251, "HSE06": -255}, "η": {"r²SCAN": 0.52, "LAK": 0.48, "HSE06": 0.51}}], "other_atoms_within_4_Å": {"columns": "the atom (and its neighbours), its distance from the defect in Å, C_Q in MHz in the perfect film in r²SCAN, the same here in r²SCAN, LAK and HSE06, and η here in r²SCAN", "rows": ["O 107 (Ga3) 2.34 5.92 6.32 6.00 6.44 0.44", "O 172 (InGa2) 2.37 5.87 5.21 4.89 5.41 0.12", "Zn 60 (4 O) 2.41 17.9 -8.1 -8.3 -8.5 0.92", "Ga 40 (5 O, was 4 O) 2.54 11.0 -14.8 -15.0 -15.4 0.72", "Ga 23 (5 O, was 4 O) 2.54 25.7 25.9 26.1 26.7 0.77", "O 113 (Ga3) 2.66 6.07 6.05 5.73 6.24 0.30", "In 8 (6 O, was 5 O) 2.82 96 -133 -132 -140 0.75", "O 133 (In2Ga) 3.14 4.69 5.06 4.70 5.27 0.69", "O 103 (Ga3) 3.17 5.24 5.39 4.96 5.63 0.19", "O 89 (In2Ga) 3.26 5.42 4.75 4.38 4.98 0.54", "O 130 (InGa2) 3.26 4.70 4.32 3.95 4.56 0.63", "Ga 55 (4 O) 3.30 -12.8 -12.5 -12.5 -13.2 0.21", "O 99 (Ga3) 3.39 4.54 5.05 4.71 5.28 0.25", "O 165 (Ga2Zn) 3.44 5.52 5.23 4.95 5.37 0.78", "Ga 37 (4 O) 3.47 -19.7 -18.3 -18.3 -19.1 0.30", "O 87 (InGaZn2) 3.53 4.64 4.15 4.06 4.18 0.27", "O 114 (Ga2Zn) 3.75 5.27 5.10 4.73 5.31 0.88"]}, "run_times": ["r²SCAN ground state, with core levels and field gradients, in VASP, 2 runs (174 to 175 atoms): 609 to 761 s each on 16 vCPUs (AMD EPYC).", "LAK ground state, with core levels and field gradients, in VASP (175 atoms): 754 s on 16 vCPUs (Intel Xeon).", "HSE06 ground state, with core levels and field gradients, in VASP (175 atoms): 3,099 s on 16 vCPUs (Intel Xeon)."]}